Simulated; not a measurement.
{"formula": "KZnMoF6", "space_group": "Imma", "property": "a calculation that gave no result", "of": {"calculation": "magnetocrystalline anisotropy", "settings": {"functional": "r2SCAN", "self-consistent": false}}, "method": {"name": "magnetocrystalline anisotropy, for the crystal as relaxed in r²SCAN+U (U = 2.7 eV on Mo)", "program": "dft"}, "notes": ["The remaining notes are on the crystal's structure and ground state.", "The gap in r²SCAN+U may be too narrow, but a U on Mo or W can also open a gap in a crystal that is really a metal.", "r²SCAN+U can choose the wrong magnetic order, or give one to a crystal that really has none."], "structure": {"cell": {"a": 7.34, "b": 7.592, "c": 10.773}, "sites": [["K", "4e", 0, 0.25, 0.5471], ["Zn", "4c", 0.25, 0.25, 0.25], ["Mo", "4a", 0, 0, 0], ["F", "4e", 0, 0.25, 0.3036], ["F", "4e", 0, 0.25, 0.921], ["F", "16j", 0.2147, 0.0609, 0.115]], "relaxed_in": "r²SCAN+U (U = 2.7 eV on Mo)", "starting_structure": "a calculated one from the Alexandria database"}, "ground_state": {"method": "r²SCAN+U", "program": "dft", "energy_above_hull_meV_per_atom": 39, "magnetic_order": "antiferromagnetic"}, "notes_on_the_results": {"notes": ["The anisotropy is not settled, since the spins' response to spin–orbit coupling could not be solved in second variation. Self-consistent runs, which don't need that response, weren't made."]}, "run_times": {"this_calculation": ["r²SCAN single point with force-theorem magnetic anisotropy, stopped by an error (18 atoms, 3×3×3 k-mesh, spin-polarised): 21 s on 16 vCPUs (Intel Xeon).", "r²SCAN single point (18 atoms, 3×3×3 k-mesh, spin-polarised): 29 s on 4 vCPUs (Intel Xeon).", "pymatgen, Ewald sums of magnetic dipoles: 1 s on 4 vCPUs (Intel Xeon).", "Together these used 7.6 vCPU-minutes."]}}